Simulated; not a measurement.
{"formula": "InPS4", "space_group": "I-4", "property": "infrared spectrum", "method": {"name": "r²SCAN, from the harmonic vibrations at Γ and the Born charges", "program": "dft", "known_error": "In our tests of r²SCAN on 200 measured infrared and Raman lines of 41 crystals, half of the frequencies were within 1.6% and nine in ten within 7%, soft ones worst, but no intensity was compared with a measurement."}, "notes": ["By symmetry, the optical modes are 3A, seen in Raman spectra alone; and 4B + 4E, seen in both Raman and infrared spectra.", "Only a few kinds of bond are examined in naming a mode's motion, so it may also stretch others.", "The lines are at their harmonic, transverse frequencies. Stability away from Γ wasn't calculated. Intensities are areas, averaged over directions and for a mole of the formula as it's written. A relative one has the largest as 100, and is null where symmetry forbids the line. Brackets give the direction of the field that is absorbed. Only the main shares of the kinetic energy are given.", "The remaining notes are on the crystal's structure and ground state.", "The gap in r²SCAN is typically 20 to 30% too narrow, by our tests."], "caution": "The crystal's structure or ground state is in some doubt; see the notes after the results.", "structure": {"cell": {"a": 5.757, "c": 9.043}, "sites": [["In", "2a", 0, 0, 0], ["P", "2c", 0, 0.5, 0.25], ["S", "8g", 0.1953, 0.2688, 0.3693]], "relaxed_in": "r²SCAN", "starting_structure": "a measured one from the Crystallography Open Database"}, "values": {"infrared_active_lines": 8, "strongest_line_cm-1": 547, "its_intensity_km_per_mol": 932, "total_intensity_km_per_mol": 2157, "highest_polar_longitudinal_frequency_cm-1": 576, "lines": [{"frequency_cm-1": 84, "symmetry": "E (⊥ c)", "relative_intensity": 5, "raman_active": true, "kinetic_energy": "S 81%, In 17%", "motion": "turns PS₄ groups"}, {"frequency_cm-1": 113, "symmetry": "B (∥ c)", "relative_intensity": 15, "raman_active": true, "kinetic_energy": "In 51%, S 47%"}, {"frequency_cm-1": 154, "symmetry": "A", "relative_intensity": null, "raman_active": true, "kinetic_energy": "S 100%", "motion": "bends PS₄ groups"}, {"frequency_cm-1": 175, "symmetry": "E (⊥ c)", "relative_intensity": 11, "raman_active": true, "kinetic_energy": "S 50%, In 30%, P 20%"}, {"frequency_cm-1": 255, "symmetry": "B (∥ c)", "relative_intensity": 0, "raman_active": true, "kinetic_energy": "S 71%, P 26%", "motion": "bends PS₄ groups"}, {"frequency_cm-1": 265, "symmetry": "A", "relative_intensity": null, "raman_active": true, "kinetic_energy": "S 100%", "motion": "turns PS₄ groups"}, {"frequency_cm-1": 317, "symmetry": "B (∥ c)", "relative_intensity": 13, "raman_active": true, "kinetic_energy": "S 95%", "motion": "bends PS₄ groups"}, {"frequency_cm-1": 330, "symmetry": "E (⊥ c)", "relative_intensity": 32, "raman_active": true, "kinetic_energy": "S 84%", "motion": "bends PS₄ groups"}, {"frequency_cm-1": 414, "symmetry": "A", "relative_intensity": null, "raman_active": true, "kinetic_energy": "S 100%", "motion": "stretches P–S symmetrically"}, {"frequency_cm-1": 509, "symmetry": "B (∥ c)", "relative_intensity": 55, "raman_active": true, "kinetic_energy": "P 59%, S 41%", "motion": "stretches P–S antisymmetrically"}, {"frequency_cm-1": 547, "symmetry": "E (⊥ c)", "relative_intensity": 100, "raman_active": true, "kinetic_energy": "P 62%, S 38%", "motion": "stretches P–S antisymmetrically"}]}, "ground_state": {"method": "r²SCAN", "program": "dft", "energy_above_hull_meV_per_atom": 0, "magnetic_order": "none"}, "notes_on_the_results": {"notes": ["The Born charges, as means over directions and each element's atoms, are 3.03 for In, 2.93 for P and −1.49 for S. A line's dipole needn't follow from the mean Born charges, since their principal values run from −2.47 to −0.94 for S.", "The remaining notes are on the crystal's structure and ground state.", "Learned potentials relaxed some other structures of this formula and put them higher, and DFT didn't calculate them, so one may still be lower."]}, "run_times": {"this_property": ["r²SCAN DFPT Γ-point phonons, permittivity and Born charges with their ground state (6 atoms, 5×5×5 k-mesh, further k-points of its own for the field's response): 17 s on 16 vCPUs (AMD EPYC)."]}}